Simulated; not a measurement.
{"series": "Exchange of NMe2 in Si(NMe2)3Z with H2O, in the gas", "what_changes": "the ligand Z, which stays", "about": "These values are gathered from the members' own records, and the series may have further members that aren't given here. A pair of members is compared in the methods that have both. The methods disagree on it if two put it in opposite orders, each by more than any stated margin, and it's otherwise too close to tell if one is within that margin. Signs are counted likewise. A percentage is null where the mean size is within the margin. Agreement between methods doesn't show that they're right.", "quantities": [{"quantity": "the reaction's enthalpy at 298 K, in kJ/mol", "methods_and_checks": ["Single points, in Gaussian bases, on PBE0-D3(BJ) structures, with shared vibrational and spin–orbit terms. CCSD(T) is in a triple-zeta basis, with MP2's correction to quadruple zeta. A member may never have been made. The check that follows covers only the members that are marked as within it. On 30 measured exchange enthalpies (nearly all the mean, per ligand, of replacing all of a centre's halides, methyls or hydrides with HF or water), ωB97M-V is off by a mean of 5 kJ/mol (11%), and passes the marks that were set beforehand."], "members": [{"member": "SiH(NMe2)3 (Z = H)", "ωB97M-V": -40.3, "PBE0-D3(BJ)": -38.0, "r²SCAN-D4": -44.6, "ωB97M(2)": -40.4, "CCSD(T)": -40.1}, {"member": "SiMe(NMe2)3 (Z = Me)", "ωB97M-V": -42.4, "PBE0-D3(BJ)": -40.6, "r²SCAN-D4": -47.5, "ωB97M(2)": -43.0, "CCSD(T)": -42.2}, {"member": "Si(NMe2)4 (Z = NMe2, dimethylamido)", "ωB97M-V": -39.9, "PBE0-D3(BJ)": -38.4, "r²SCAN-D4": -44.9, "ωB97M(2)": -40.3, "CCSD(T)": -40.0}], "agreement": {"margin": 4.0, "all methods": {"on_each_member's_sign": {"agree": 3, "disagree": 0}, "on_each_pair's_order": {"agree": 0, "disagree": 0, "too_close_to_tell": 3}}, "PBE0-D3(BJ) against ωB97M-V": {"on_each_member's_sign": {"agree": 3, "disagree": 0}, "on_each_pair's_order": {"agree": 0, "disagree": 0, "too_close_to_tell": 3}, "mean_difference": 1.87, "mean_absolute_difference_as_percent_of_the_mean_size": 4.6, "mean_absolute_difference_in_changes_between_members_as_percent_of_their_mean_size": null}, "r²SCAN-D4 against ωB97M-V": {"on_each_member's_sign": {"agree": 3, "disagree": 0}, "on_each_pair's_order": {"agree": 0, "disagree": 0, "too_close_to_tell": 3}, "mean_difference": -4.8, "mean_absolute_difference_as_percent_of_the_mean_size": 11.7, "mean_absolute_difference_in_changes_between_members_as_percent_of_their_mean_size": null}, "ωB97M(2) against ωB97M-V": {"on_each_member's_sign": {"agree": 3, "disagree": 0}, "on_each_pair's_order": {"agree": 0, "disagree": 0, "too_close_to_tell": 3}, "mean_difference": -0.367, "mean_absolute_difference_as_percent_of_the_mean_size": 0.9, "mean_absolute_difference_in_changes_between_members_as_percent_of_their_mean_size": null}, "CCSD(T) against ωB97M-V": {"on_each_member's_sign": {"agree": 3, "disagree": 0}, "on_each_pair's_order": {"agree": 0, "disagree": 0, "too_close_to_tell": 3}, "mean_difference": 0.1, "mean_absolute_difference_as_percent_of_the_mean_size": 0.4, "mean_absolute_difference_in_changes_between_members_as_percent_of_their_mean_size": null}}}, {"quantity": "the saddle point's enthalpy over the separate reactants at 298 K, in kJ/mol", "methods_and_checks": ["Single points, in Gaussian bases, on PBE0-D3(BJ) structures, with shared vibrational and spin–orbit terms. CCSD(T) is in a triple-zeta basis, with MP2's correction to quadruple zeta. A member may never have been made. The check that follows covers only the members that are marked as within it. A check on 9 measured activation energies (of β-hydride elimination from alkyls of B, Al and Ga, and of the decay of SiH4, Si2H6 and GeH4) missed its marks, as only 5 gave a saddle in PBE0. With ωB97M-V added for such saddles, 9 of the same cases give one, and ωB97M-V is off by a mean of 10 kJ/mol (6.3%), and most on Si2H6, whose saddle lies under its products. Its changes between like molecules are 83% off, and too few are clear for a verdict. Any complex of the two reactants isn't calculated here. Where a Lewis acid meets a base such as NH3 or H2O, the barrier from their complex can be higher by 100 kJ/mol or more."], "members": [{"member": "SiH(NMe2)3 (Z = H)", "ωB97M-V": 66.8, "PBE0-D3(BJ)": 60.4, "r²SCAN-D4": 54.6, "ωB97M(2)": 68.5, "CCSD(T)": 69.8}, {"member": "SiMe(NMe2)3 (Z = Me)", "ωB97M-V": 89.9, "PBE0-D3(BJ)": 87.4, "r²SCAN-D4": 80.4, "ωB97M(2)": 91.5, "CCSD(T)": 93.1}, {"member": "Si(NMe2)4 (Z = NMe2, dimethylamido)", "ωB97M-V": 100.0, "PBE0-D3(BJ)": 96.3, "r²SCAN-D4": 88.4, "ωB97M(2)": 101.0, "CCSD(T)": 102.3}], "agreement": {"margin": 4.0, "all methods": {"on_each_member's_sign": {"agree": 3, "disagree": 0}, "on_each_pair's_order": {"agree": 3, "disagree": 0}}, "PBE0-D3(BJ) against ωB97M-V": {"on_each_member's_sign": {"agree": 3, "disagree": 0}, "on_each_pair's_order": {"agree": 3, "disagree": 0}, "mean_difference": -4.2, "mean_absolute_difference_as_percent_of_the_mean_size": 4.9, "mean_absolute_difference_in_changes_between_members_as_percent_of_their_mean_size": 11.7}, "r²SCAN-D4 against ωB97M-V": {"on_each_member's_sign": {"agree": 3, "disagree": 0}, "on_each_pair's_order": {"agree": 3, "disagree": 0}, "mean_difference": -11.1, "mean_absolute_difference_as_percent_of_the_mean_size": 13.0, "mean_absolute_difference_in_changes_between_members_as_percent_of_their_mean_size": 8.1}, "ωB97M(2) against ωB97M-V": {"on_each_member's_sign": {"agree": 3, "disagree": 0}, "on_each_pair's_order": {"agree": 3, "disagree": 0}, "mean_difference": 1.43, "mean_absolute_difference_as_percent_of_the_mean_size": 1.7, "mean_absolute_difference_in_changes_between_members_as_percent_of_their_mean_size": 2.1}, "CCSD(T) against ωB97M-V": {"on_each_member's_sign": {"agree": 3, "disagree": 0}, "on_each_pair's_order": {"agree": 3, "disagree": 0}, "mean_difference": 2.83, "mean_absolute_difference_as_percent_of_the_mean_size": 3.3, "mean_absolute_difference_in_changes_between_members_as_percent_of_their_mean_size": 2.7}}}]}